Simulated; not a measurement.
{"formula": "CsRb2CdH5", "space_group": "I4/mcm", "property": "point defect", "of": {"defect": "Cd on Rb's site"}, "method": {"name": "DD-RSH-CAM supercell at one k-point, with the atoms held where r²SCAN left them after a search in PBEsol, and corrected for its size", "program": "VASP 6.6.1, with our DFT code for the band gap and the permittivities, and pydefect 0.10.1 for the correction"}, "notes": ["Charges from +1 to −1 were calculated, in a supercell of 72 atoms whose images lie 11.4 Å apart. There, at one mean-value k-point, away from Γ, VASP relaxed twelve defect structures with PBEsol, and then, with r²SCAN, the best at each charge that the defect held. A relaxation stops, often at its first step in the second functional, once it is predicted to gain under 4 meV more in the first or 8 meV in the second, and that gain is counted. One that runs out of steps may have up to 50 meV left. The size correction (after Kumagai and Oba) uses a static permittivity of 7.4 to 8.1 by axis.", "Only the nearest neighbours are listed, so longer bonds may be left out.", "The remaining notes are on the crystal's structure and ground state.", "The gap in r²SCAN is typically 20 to 30% too narrow, by our tests."], "values": {"host_band_gap_eV": 5.27, "stable_charges": [1, -1], "transition_levels": [{"charges": "+1/-1", "above_valence_band_eV": 3.41, "below_conduction_band_eV": 1.86}]}, "structure": {"cell": {"a": 8.079, "c": 12.334}, "sites": [["Cs", "4a", 0, 0, 0.25], ["Rb", "8h", 0.1804, 0.6804, 0], ["Cd", "4b", 0, 0.5, 0.25], ["H", "4c", 0, 0, 0], ["H", "16l", 0.1269, 0.6269, 0.3413]], "relaxed_in": "r²SCAN", "starting_structure": "a calculated one from the Alexandria database"}, "ground_state": {"method": "r²SCAN", "program": "our DFT code", "energy_above_hull_meV_per_atom": 0, "magnetic_order": "none"}, "notes_on_the_results": {"notes": ["VASP then ran DD-RSH-CAM on three of the defect's structures and on the perfect cell, with the atoms held. Those are the states that were stable in r²SCAN or might become so, and the hybrid hasn't tested any other charge. The valence-band top is the perfect cell's highest level, moved by r²SCAN's step from its k-point to the true top, and the gap of 5.3 eV is DD-RSH-CAM's by our DFT code. DD-RSH-CAM's share of exact exchange falls from 100% at short range to 34% at long range, which is the inverse of the crystal's electronic permittivity, and is half way between at 0.4 Å.", "As the Fermi level rises through the gap, the defect's charge goes from +1 to −1. (+1/−1) lies 3.41 eV above the valence-band top and 1.86 eV below the conduction-band bottom. It takes more than one electron at once (negative U), and there the charge 0 lies 0.46 eV higher.", "Counting from the valence-band top, the study from r²SCAN's energies, in HSE06's gap of 3.8 eV, has (+1/−1) at 2.33 eV. That puts (+1/−1) 1.46 eV below HSE06's conduction-band bottom.", "At a charge of +1, it has 4 H at 1.78 to 2.04 Å, where Rb had 8 H at 2.95 to 3.19 Å (of which 4 H are now 4.12 to 4.20 Å away), and lies 1.1 Å off the site, and 2 H atoms have moved 1.1 to 1.2 Å towards the defect's site. At a charge of −1, it has 4 H at 2.87 to 3.11 Å, where Rb had 8 H at 2.95 to 3.19 Å (of which 4 H are now 3.55 to 3.62 Å away)."], "on_the_method": {"known_error": "This sort of defect wasn't checked systematically, but donors' levels deeper than 0.1 eV were 0.4 eV from measured ones on average, and anion vacancies' 0.2 eV."}}, "run_times": {"this_property": ["Our DFT code, r²SCAN DFPT permittivity and Born charges with their ground state (18 atoms, 3×3×3 k-mesh, further k-points of its own for the field's response): 22 s on 16 vCPUs (Intel Xeon).", "Our DFT code, RPA@r²SCAN dielectric matrix at one q-point with its ground state (18 atoms, 1 k-point, 1,679 empty bands, 150 eV screening cutoff): 40 s on 16 vCPUs (Intel Xeon).", "Our DFT code, DD-RSH-CAM single point (18 atoms, 16 k-points): 24 s on 16 vCPUs (Intel Xeon).", "Our DFT code, DD-RSH-CAM's screened stand-in single point with band energies (18 atoms, 16 k-points, bands at 1 k-point): 39 s on 16 vCPUs (Intel Xeon).", "Our DFT code, r²SCAN single point (18 atoms, 3×3×3 k-mesh): 7 s on 4 vCPUs (Intel Xeon).", "Our DFT code, HSE06 single point with band energies (18 atoms, 16 k-points, bands at 1 k-point): 44 s on 16 vCPUs (Intel Xeon).", "Our DFT code, r²SCAN single point with band energies (18 atoms, 75 k-points, bands at 4 k-points): 11 s on 4 vCPUs (Intel Xeon).", "Our DFT code, r²SCAN DFPT Γ-point phonons, permittivity and Born charges with their ground state (18 atoms, 3×3×3 k-mesh, further k-points of its own for the field's response): 42 s on 16 vCPUs (Intel Xeon).", "pydefect, finite-size charge corrections, 13 runs: 2 s each on 4 vCPUs, summing to 26 s.", "Its runs, timed or not, include those on the perfect crystal, and the semilocal search for the defect's structures."]}}